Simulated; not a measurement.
{"formula": "KAgAl2Cl8", "space_group": "R-3", "property": "spin–orbit splittings at the band edges", "method": {"name": "r²SCAN with spin–orbit coupling", "program": "dft", "known_error": "In our tests on 11 semiconductors with no atom heavier than tellurium, r²SCAN's split-off energies were typically 5% under the measured ones (in Carrier and Wei, arXiv:cond-mat/0403409), while its gaps are usually too narrow, and its spin splittings have had only one test against measurement (Sakano et al., arXiv:1205.3005)."}, "notes": ["The bands, and so the gap, were made self-consistent with spin–orbit coupling, with no atom moved.", "The crystal has an inversion, which with time reversal keeps every level twofold, so no band's spins are split.", "Coordinates of k are in the reciprocal axes of the conventional cell.", "The remaining notes are on the crystal's structure and ground state.", "r²SCAN+rVV10 puts Cu's and Ag's filled d levels too high, so such a compound's gap is typically 1 to 2 eV too narrow, and can close."], "structure": {"cell": {"a": 6.294, "c": 26.653}, "sites": [["K", "3a", 0, 0, 0], ["Ag", "3b", 0, 0, 0.5], ["Al", "6c", 0, 0, 0.2514], ["Cl", "6c", 0, 0, 0.3317], ["Cl", "18f", -0.0023, 0.3541, 0.44]], "relaxed_in": "r²SCAN+rVV10", "starting_structure": "a calculated one from the Alexandria database"}, "values": {"r²SCAN_gap_without_the_coupling_eV": 4.38, "r²SCAN_gap_with_the_coupling_eV": 4.35, "valence_top_at": "zone-boundary point k = (0.5, 0, 0.5)", "conduction_bottom_at": "Γ", "valence_spin_splitting_meV": 0, "valence_spin_splitting_coefficient_α_eV_Å": 0, "conduction_spin_splitting_meV": 0, "conduction_spin_splitting_coefficient_α_eV_Å": 0}, "ground_state": {"method": "r²SCAN+rVV10", "program": "dft", "energy_above_hull_meV_per_atom": 4, "magnetic_order": "none"}, "notes_on_the_results": {"notes": ["Without the coupling, neither edge is a threefold level that lies clear of the other bands, so no split-off energy is given."]}, "run_times": {"this_property": ["r²SCAN single point, 2 runs (12 atoms): 7 s (32 k-points) and 7 s (196 k-points) on 4 vCPUs (AMD EPYC).", "r²SCAN single point with band energies, 3 runs (12 atoms, 32 k-points): from 7 s (bands at 25 k-points) to 8 s (bands at 15 k-points) on 4 vCPUs (AMD EPYC), summing to 23 s.", "r²SCAN+SOC single point with band energies (12 atoms, 32 k-points, with a search for the band edges over many further k-points): 7 s on 16 vCPUs (AMD EPYC).", "Together these used 4.3 vCPU-minutes."]}}